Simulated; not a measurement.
{"material": "amorphous SiO₂/largely crystalline HfO₂ with an oxide layer of 75% Ta and 25% Lu", "family": "dipole layers between amorphous silica and largely crystalline hafnia", "design": {"dopant": "Lu", "codopant": "Ta", "share": 75}, "added_cations_1e14_per_cm2": {"Lu": 1.81, "Ta": 5.44}, "method": "Learned potentials made this structure. NEP89 quenched the two films, and PET-MAD relaxed them, and then, with every mass set to 25 u, melted the middle of the stack at 5000 K, held it at 3200 K for 4.5 ps, cooled it to 1400 K in 9 ps and then to 100 K, and relaxed it. r²SCAN at 500 eV (PAW, Γ point, dipole correction) then relaxed it for up to 12 steps, towards 0.12 eV/Å. Atoms tagged 0 stayed where the potentials put them, and those tagged 2 moved as one body. The undoped stacks' and crystalline oxides' values were calculated beforehand in the DFT code, with the same PAW files. A threshold shift is the vacuum step of a blank, which is the same stack with a layer of HfO₂, less this stack's.", "check_against_measurements": "This method missed its check: for six elements, differences between mean shifts were 0.32 V off, where 0.25 was allowed and predicting no change gives 0.44. That supports a large change's direction, and not its size. The other quantities are unchecked. No measured shift was compared for Lu.", "limits": "There is no silicon channel, gate metal or fixed charge, and the layer was put at the interface by hand. The potentials have no explicit long-range electrostatics. PET-MAD's energies favour large dipoles more than r²SCAN's do, so it probably exaggerates differences between layers. The slab's free faces can set its gap. The melt's height is fixed by an assumed volume for each oxide, which the added thickness mostly repeats.", "note": "This is one small glass. Its step scatters from glass to glass by 0.6 to 1.2 V, depending on the layer, so only the mean of many is a prediction. A state's shares are as the DFT code divides it among the atoms, and another division would give other shares.", "zero_of_the_shifts": "The blank only adds HfO₂ to HfO₂, which should shift nothing, yet its vacuum step lies 0.26 ± 0.05 V from that of the stack with no layer, for an unknown cause. So the zero of these shifts is unsure by about that much, and those from the blank were mostly more negative than the measured ones.", "threshold_shift_of_all_cells_V": {"mean": 0.035, "standard_error": 0.078, "cells": 127, "mean_from_the_stack_with_no_layer": 0.296}, "r2SCAN": {"vacuum_step_hafnia_less_silica_eV": -1.96, "slab_gap_eV": 3.9, "highest_filled_state_shares": {"Si": 0.01, "O": 0.95, "Hf": 0.02, "Ta": 0.01, "Lu": 0.02}, "lowest_empty_state_shares": {"Si": 0.01, "O": 0.37, "Hf": 0.08, "Ta": 0.55, "Lu": 0.0}, "threshold_shift_V": 0.043, "largest_force_left_eV_per_angstrom": 0.104, "dopants": {"Lu": {"effective_coordination_number": 4.77, "oxygen_bond_angstrom": 2.171, "share_of_its_oxygens_on_Si": 0.78, "share_of_its_oxygens_on_Hf": 0.0}, "Ta": {"effective_coordination_number": 5.09, "oxygen_bond_angstrom": 1.941, "share_of_its_oxygens_on_Si": 0.27, "share_of_its_oxygens_on_Hf": 0.58}}, "Si_O_Si_bridges": 41, "oxygens_on_one_Si": 14, "O_O_bonds": 0}, "structure_from_the_learned_potentials": {"cell_angstrom": [10.5, 10.5, 30.0], "elements": "Si Si O O Si O Si O O O O O Si O O O Si O O O O Si O O Si O O O O O Si O O O O O O Si O O Si O O O Si O O O O O O Si O Si O O O Si O Si Si O Si Si Si Si Si O Si O Si O O O O Hf O Hf O O Hf O O Hf Hf Hf O Hf Hf O Hf O O O O O O O O Hf Hf O O O Hf Hf O Hf O O O O O Hf O O Hf Hf O O O Hf O O O O O Hf O O O Hf Hf O O O O Hf Hf Hf O O O O Ta O Ta Lu O Ta O O O O O O O Lu O O O O O O O Ta Ta O Ta O", "tags": "11101100101010010100111100111001100011101110011100100000011110100000011022212222111112112111122221212221221222112112221111211121112221221121212111111111111111111111111111", "positions_angstrom": [[1.104, 9.663, 13.787], [9.848, 5.494, 11.174], [9.692, 7.041, 10.293], [8.092, 8.083, 7.953], [0.185, 2.934, 9.327], [5.851, 6.466, 14.368], [3.524, 4.917, 7.978], [3.116, 3.634, 7.034], [1.229, 8.899, 12.412], [4.098, 6.416, 5.486], [4.216, 2.937, 11.495], [0.769, 2.7, 6.057], [9.069, 0.843, 13.985], [2.774, 8.664, 6.456], [2.64, 6.227, 7.619], [7.602, 1.652, 9.97], [5.498, 5.743, 6.119], [0.158, 4.398, 10.208], [1.29, 6.825, 5.531], [4.812, 10.078, 6.05], [3.98, 8.241, 10.317], [4.484, 4.371, 10.738], [8.282, 5.034, 11.362], [3.004, 0.632, 10.67], [6.309, 0.128, 6.245], [5.06, 5.32, 7.625], [5.406, 8.073, 12.437], [4.299, 5.784, 11.55], [3.421, 4.516, 9.524], [6.863, 2.955, 7.688], [2.055, 2.389, 7.014], [5.055, 2.067, 9.24], [6.173, 9.019, 14.64], [10.346, 6.828, 7.872], [1.585, 2.335, 8.572], [8.13, 5.674, 8.966], [7.34, 2.807, 15.597], [8.811, 1.049, 10.899], [5.258, 0.088, 10.72], [6.619, 6.899, 6.063], [7.582, 4.294, 16.178], [10.146, 1.855, 10.393], [6.369, 6.862, 10.406], [3.594, 10.123, 8.486], [2.75, 7.057, 6.226], [1.432, 8.782, 15.105], [6.034, 4.315, 10.248], [8.982, 9.976, 10.749], [6.418, 1.572, 5.485], [9.166, 7.465, 5.631], [8.104, 5.386, 15.162], [3.431, 10.082, 6.879], [10.021, 4.987, 6.12], [7.791, 7.989, 6.345], [2.642, 0.963, 6.515], [6.151, 4.342, 5.511], [6.517, 0.387, 7.83], [4.966, 7.235, 11.161], [9.921, 9.949, 13.744], [3.906, 9.848, 10.059], [4.394, 1.543, 10.643], [9.66, 3.036, 8.041], [7.17, 5.443, 10.247], [9.029, 7.041, 8.792], [10.364, 6.546, 6.261], [6.956, 3.012, 6.055], [6.589, 1.735, 8.715], [8.534, 3.008, 5.658], [9.867, 3.431, 6.466], [10.322, 6.153, 12.551], [6.473, 7.825, 13.612], [7.341, 9.453, 5.792], [5.996, 7.387, 24.508], [8.389, 9.136, 22.501], [3.189, 0.386, 24.456], [8.078, 2.221, 20.413], [5.667, 2.137, 22.697], [9.806, 0.383, 22.986], [5.996, 0.387, 24.509], [3.139, 9.138, 22.499], [0.216, 7.56, 19.234], [9.428, 2.135, 18.896], [0.723, 3.072, 17.143], [3.098, 2.221, 20.345], [0.32, 3.763, 19.106], [7.14, 9.136, 24.086], [9.907, 5.691, 19.069], [10.48, 0.333, 19.02], [4.554, 7.387, 22.982], [10.406, 0.603, 17.011], [3.058, 8.986, 20.344], [1.788, 3.936, 20.555], [1.888, 5.026, 18.309], [5.667, 5.636, 22.696], [3.138, 2.138, 22.499], [0.747, 0.383, 24.512], [3.138, 5.64, 22.5], [4.353, 3.952, 20.749], [8.437, 3.888, 24.46], [8.332, 5.652, 20.418], [1.892, 5.634, 24.087], [5.996, 3.888, 24.51], [0.417, 9.135, 22.699], [4.382, 7.359, 20.774], [7.141, 5.636, 24.087], [1.892, 2.134, 24.087], [6.201, 9.156, 19.265], [7.141, 2.136, 24.087], [0.746, 3.885, 24.515], [3.187, 3.886, 24.455], [6.999, 3.94, 20.594], [3.813, 7.752, 15.87], [8.388, 2.138, 22.502], [5.711, 4.011, 19.001], [2.297, 3.002, 15.312], [3.188, 7.387, 24.458], [9.804, 7.384, 22.987], [4.555, 3.888, 22.982], [3.964, 0.336, 20.667], [9.445, 0.406, 20.847], [6.881, 2.4, 18.552], [2.971, 5.54, 20.229], [0.416, 5.634, 22.7], [3.59, 5.178, 16.009], [4.382, 2.284, 18.781], [9.518, 7.4, 20.936], [0.416, 2.135, 22.702], [5.775, 0.637, 18.601], [9.54, 3.853, 20.834], [1.414, 1.733, 19.442], [0.748, 7.384, 24.511], [1.893, 9.133, 24.086], [9.804, 3.884, 22.988], [6.918, 5.772, 18.948], [8.437, 7.387, 24.461], [8.438, 0.385, 24.459], [7.732, 0.258, 17.682], [7.95, 9.262, 20.464], [4.556, 0.388, 22.984], [8.651, 1.912, 16.824], [5.667, 9.137, 22.696], [6.906, 0.588, 20.488], [8.388, 5.638, 22.502], [8.476, 8.214, 16.08], [7.142, 9.49, 16.2], [7.043, 7.384, 20.667], [5.092, 6.309, 16.04], [9.491, 6.745, 14.745], [9.305, 9.035, 18.969], [1.838, 4.572, 16.397], [1.829, 7.163, 20.401], [1.21, 7.858, 17.515], [8.592, 1.379, 12.53], [9.955, 1.892, 14.9], [4.425, 5.757, 18.764], [3.673, 8.644, 18.475], [1.275, 9.496, 19.726], [9.707, 8.47, 11.935], [5.422, 10.238, 16.913], [6.035, 7.524, 17.231], [8.69, 3.948, 17.323], [7.978, 0.407, 15.122], [2.474, 0.261, 16.712], [6.082, 4.725, 16.82], [0.664, 5.644, 15.572], [5.709, 7.301, 19.191], [1.296, 1.488, 15.792], [8.032, 7.71, 13.208], [2.584, 8.826, 16.741], [1.692, 0.643, 14.112]]}, "structure_after_r2SCAN": {"cell_angstrom": [10.5, 10.5, 30.0], "elements": "Si Si O O Si O Si O O O O O Si O O O Si O O O O Si O O Si O O O O O Si O O O O O O Si O O Si O O O Si O O O O O O Si O Si O O O Si O Si Si O Si Si Si Si Si O Si O Si O O O O Hf O Hf O O Hf O O Hf Hf Hf O Hf Hf O Hf O O O O O O O O Hf Hf O O O Hf Hf O Hf O O O O O Hf O O Hf Hf O O O Hf O O O O O Hf O O O Hf Hf O O O O Hf Hf Hf O O O O Ta O Ta Lu O Ta O O O O O O O Lu O O O O O O O Ta Ta O Ta O", "tags": "11101100101010010100111100111001100011101110011100100000011110100000011022212222111112112111122221212221221222112112221111211121112221221121212111111111111111111111111111", "positions_angstrom": [[1.425, 9.689, 13.655], [9.903, 5.515, 11.14], [9.721, 7.045, 10.271], [8.092, 8.083, 7.953], [0.201, 2.951, 9.307], [6.166, 6.49, 14.26], [3.524, 4.917, 7.978], [3.116, 3.634, 7.034], [1.52, 8.922, 12.277], [4.098, 6.416, 5.486], [4.233, 2.967, 11.505], [0.769, 2.7, 6.057], [9.352, 0.855, 13.9], [2.774, 8.664, 6.456], [2.64, 6.227, 7.619], [7.623, 1.636, 9.962], [5.498, 5.743, 6.119], [0.185, 4.412, 10.174], [1.29, 6.825, 5.531], [4.812, 10.078, 6.05], [4.019, 8.283, 10.354], [4.509, 4.406, 10.755], [8.336, 5.086, 11.378], [3.001, 0.668, 10.653], [6.309, 0.128, 6.245], [5.06, 5.32, 7.625], [5.548, 8.12, 12.422], [4.34, 5.83, 11.562], [3.449, 4.54, 9.535], [6.863, 2.955, 7.688], [2.055, 2.389, 7.014], [5.067, 2.096, 9.246], [6.494, 9.071, 14.565], [10.346, 6.828, 7.872], [1.585, 2.335, 8.572], [8.13, 5.674, 8.966], [7.68, 2.821, 15.488], [8.867, 1.047, 10.85], [5.257, 0.131, 10.738], [6.619, 6.899, 6.063], [7.91, 4.309, 16.065], [10.184, 1.874, 10.373], [6.4, 6.879, 10.39], [3.594, 10.123, 8.486], [2.75, 7.057, 6.226], [1.801, 8.82, 14.969], [6.068, 4.33, 10.292], [9.079, 9.981, 10.671], [6.418, 1.572, 5.485], [9.166, 7.465, 5.631], [8.406, 5.408, 15.047], [3.431, 10.082, 6.879], [10.021, 4.987, 6.12], [7.791, 7.989, 6.345], [2.642, 0.963, 6.515], [6.151, 4.342, 5.511], [6.517, 0.387, 7.83], [5.02, 7.277, 11.171], [10.236, 9.978, 13.638], [3.918, 9.883, 10.064], [4.388, 1.58, 10.644], [9.66, 3.036, 8.041], [7.2, 5.459, 10.267], [9.029, 7.041, 8.792], [10.364, 6.546, 6.261], [6.956, 3.012, 6.055], [6.589, 1.735, 8.715], [8.534, 3.008, 5.658], [9.867, 3.431, 6.466], [10.485, 6.176, 12.477], [6.714, 7.882, 13.508], [7.341, 9.453, 5.792], [6.355, 7.428, 24.389], [8.747, 9.176, 22.381], [3.547, 0.427, 24.336], [8.442, 2.257, 20.294], [6.026, 2.177, 22.578], [10.164, 0.424, 22.867], [6.354, 0.428, 24.389], [3.498, 9.178, 22.379], [0.589, 7.597, 19.107], [9.794, 2.17, 18.782], [1.063, 3.105, 17.024], [3.465, 2.262, 20.225], [0.697, 3.79, 18.999], [7.499, 9.176, 23.966], [10.272, 5.731, 18.959], [10.85, 0.372, 18.892], [4.913, 7.427, 22.862], [10.75, 0.649, 16.887], [3.419, 9.02, 20.219], [2.155, 3.973, 20.456], [2.253, 5.043, 18.198], [6.026, 5.676, 22.577], [3.497, 2.178, 22.38], [1.105, 0.424, 24.392], [3.497, 5.68, 22.38], [4.718, 3.998, 20.633], [8.795, 3.928, 24.341], [8.696, 5.695, 20.297], [2.25, 5.674, 23.967], [6.354, 3.928, 24.39], [0.775, 9.176, 22.579], [4.746, 7.396, 20.665], [7.5, 5.676, 23.967], [2.25, 2.175, 23.967], [6.578, 9.187, 19.165], [7.499, 2.176, 23.967], [1.105, 3.925, 24.395], [3.546, 3.927, 24.335], [7.369, 3.985, 20.482], [4.182, 7.797, 15.745], [8.747, 2.178, 22.382], [6.084, 4.047, 18.887], [2.607, 3.054, 15.157], [3.547, 7.428, 24.338], [10.163, 7.425, 22.867], [4.914, 3.928, 22.863], [4.337, 0.376, 20.542], [9.821, 0.442, 20.724], [7.251, 2.434, 18.462], [3.332, 5.571, 20.101], [0.775, 5.675, 22.58], [3.922, 5.212, 15.928], [4.747, 2.336, 18.672], [9.886, 7.457, 20.812], [0.774, 2.175, 22.582], [6.126, 0.668, 18.517], [9.909, 3.886, 20.717], [1.785, 1.779, 19.321], [1.107, 7.425, 24.392], [2.252, 9.174, 23.966], [10.163, 3.925, 22.868], [7.289, 5.813, 18.834], [8.796, 7.427, 24.342], [8.796, 0.426, 24.34], [8.071, 0.283, 17.605], [8.331, 9.294, 20.341], [4.914, 0.428, 22.864], [8.986, 1.942, 16.731], [6.025, 9.178, 22.576], [7.278, 0.62, 20.397], [8.747, 5.679, 22.382], [8.793, 8.228, 15.968], [7.468, 9.501, 16.13], [7.412, 7.419, 20.565], [5.428, 6.334, 15.938], [9.786, 6.76, 14.596], [9.681, 9.072, 18.84], [2.157, 4.604, 16.263], [2.201, 7.203, 20.269], [1.593, 7.897, 17.396], [8.735, 1.347, 12.493], [10.276, 1.914, 14.764], [4.789, 5.797, 18.646], [4.038, 8.668, 18.366], [1.643, 9.542, 19.609], [9.959, 8.538, 11.829], [5.745, 10.278, 16.844], [6.373, 7.548, 17.129], [9.016, 3.976, 17.211], [8.316, 0.413, 15.074], [2.806, 0.308, 16.57], [6.424, 4.74, 16.725], [0.979, 5.684, 15.451], [6.072, 7.336, 19.088], [1.621, 1.53, 15.636], [8.264, 7.779, 13.072], [2.946, 8.877, 16.602], [2.006, 0.672, 13.967]]}, "run_times": ["melt and quench of 2 cells with the learned potential PET-MAD, 64 runs (170 atoms): 3,289 to 6,056 s each on 4 vCPUs (AMD EPYC, Intel Xeon).", "r²SCAN relaxation, 127 runs (170 atoms): 133 to 1,243 s each on 16 vCPUs (AMD EPYC, Intel Xeon).", "HSE06 single point, 4 runs (170 atoms): 658 to 1,104 s each on 16 vCPUs (AMD EPYC, Intel Xeon)."]}